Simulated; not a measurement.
{"formula": "Ba3Al4O9", "space_group": "P-1", "property": "point defect", "of": {"defect": "Si on Al's site", "site": ["Al", "2i", 0.2607, 0.7221, 0.433]}, "method": {"name": "r²SCAN supercell at one k-point, searched from several starting structures in PBEsol, corrected for its size, and set against HSE06's band edges", "program": "VASP 6.6.1, with our DFT code for the band edges and the permittivity, and pydefect 0.10.1 for the correction", "known_error": "Twenty donors' levels were 0.15 eV from measured ones on average, but the seven deeper than 0.1 eV were 0.4 off and the worst 1.4; formation energies were 0.5 eV off for Schottky and Frenkel pairs, nearly all in halides, and a like calculation of neutral oxygen vacancies was 0.8 eV off."}, "notes": ["The remaining notes are on the crystal's structure and ground state.", "The gap in r²SCAN is typically 20 to 30% too narrow, by our tests."], "caution": "Some of these results are doubtful; see the notes after them.", "values": {"host_band_gap_eV": 5.42, "stable_charges": [1, 0], "further_charges_may_be_stable": true, "transition_levels": [{"charges": "+1/0", "above_valence_band_eV": null, "below_conduction_band_eV": null}], "formation_energy_with_fermi_level_at_valence_band_top_eV": {"+1": -3.15, "0": null, "-1": 7.56}, "formation_energy_with_fermi_level_in_mid_gap_eV": -0.44, "growth_for_these_energies": {"favours_the_defect": "most", "chemical_potentials_from_elements_at_0_K_eV": {"Si": -0.6, "Al": -0.75}, "in_equilibrium_with": ["solid BaAl₂O₄ from the Materials Project", "solid BaSi from the Materials Project", "solid Ba₂SiO₄ from the Materials Project"]}, "unpaired_electrons": {"+1": 0, "0": 1}}, "structure": {"cell": {"a": 6.934, "b": 8.154, "c": 9.764, "alpha": 85.05, "beta": 73.61, "gamma": 73.7}, "sites": [["Ba", "2i", 0.0485, 0.0545, 0.1945], ["Ba", "2i", 0.1764, 0.5607, 0.1523], ["Ba", "2i", 0.3032, 0.2176, 0.4627], ["Al", "2i", 0.2607, 0.7221, 0.433], ["Al", "2i", 0.3338, 0.5581, 0.7323], ["Al", "2i", 0.414, 0.1848, 0.8057], ["Al", "2i", 0.4339, 0.8225, 0.9112], ["O", "2i", 0.0386, 0.7902, 0.371], ["O", "2i", 0.2044, 0.6995, 0.6196], ["O", "2i", 0.2317, 0.382, 0.7913], ["O", "2i", 0.2809, 0.0292, 0.8796], ["O", "2i", 0.2953, 0.6813, 0.8825], ["O", "2i", 0.3101, 0.2308, 0.1939], ["O", "2i", 0.3985, 0.5183, 0.3546], ["O", "2i", 0.4162, 0.7982, 0.0947], ["O", "2i", 0.4236, 0.8656, 0.3731]], "relaxed_in": "r²SCAN", "starting_structure": "a guess, made by putting other elements into another crystal's structure, and relaxing or resizing it with learned potentials"}, "ground_state": {"method": "r²SCAN", "program": "our DFT code", "energy_above_hull_meV_per_atom": 0, "magnetic_order": "none"}, "notes_on_the_results": {"notes": ["Charges from +1 to −1 were calculated, in a supercell of 96 atoms whose images lie 12.1 Å apart. There, at one mean-value k-point, away from Γ, VASP relaxed 14 defect structures with PBEsol, and then, with r²SCAN, the best at each charge that the defect held. A relaxation stops, often at its first step in the second functional, once it is predicted to gain under 4 meV more in the first or 8 meV in the second, and that gain is counted. One that runs out of steps may have up to 50 meV left. The size correction (after Kumagai and Oba) uses a static permittivity of 8.7 to 10.1 by axis. Of three sites it is on the one that is lowest at a charge of +1, by 0.20 and 0.27 eV in PBEsol. Its other charges were started only there, and on another site its levels may differ. Of the four sites that Al has, only three were calculated.", "Aligned by the mean electrostatic potential, HSE06's valence-band top lies 0.78 eV below r²SCAN's, and its conduction-band bottom 0.24 eV above r²SCAN's, whose gap is 4.40 eV with the supercell's settings. Unless it is said below, a deep level stays put while those edges move, so its depth changes by that edge's shift.", "It isn't known whether the defect can turn negative.", "At a charge of +1, it has 4 O at 1.61 to 1.66 Å, where Al had 4 O at 1.74 to 1.80 Å. At a charge of 0 the defect has the localised electron. It is shared by two Ba, which close from 5.30 to 4.86 Å and hold 28% and 26% of its orbital.", "At a charge of −1 it or the atoms near it can rearrange, but the best such structure that was found misses being stable by 0.54 eV where it comes nearest: it has 3 O at 1.68 to 1.74 Å, where Al had 4 O at 1.74 to 1.80 Å (of which 1 O is now 3.53 Å away), and lies 0.3 Å off the site, and one O atom has moved 1.5 Å away from the defect's site.", "The following capture's numbers are only for information, and aren't settled, since the energy of one of its two charges isn't. At a charge of 0 the defect can capture a hole from the valence-band top, which frees 4.75 eV. The atoms then move, by 5.5 amu^½ Å in mass-weighted distance, and give 0.89 eV to phonons, so the emission peaks at 3.86 eV. Of that relaxation, 0.37 eV is the correction for the cell's size, mostly for the ions' polarisation beyond it. The motion and its forces are only those within the cell. By the forces that set off that motion, the phonons' mean energy is 48 meV, and so the Huang–Rhys factor is 19. That makes the band 0.49 eV wide at half its height in the cold, and 0.57 eV at 300 K. The two states' parabolas cross 4.2 eV up, which is the classical barrier to capture without light. Any error in HSE06's gap passes into these energies.", "At a charge of 0 the electron is loosely trapped. In our tests such ones came out up to 1.1 eV deeper than in HSE06, so that charge's energy and levels aren't settled.", "These numbers aren't settled, and are only for information. With the Fermi level at the valence-band top, the formation energy came out at 1.61 eV at a charge of 0. A localised carrier's energy is from an orbital of the distorted cell without it, and moves with its band edge from r²SCAN to HSE06. Counted from the valence-band top, the runs put the level (+1/0) at 4.75 eV.", "O₂ is taken as no richer than at 1000 K and 1 bar, and all else is at 0 K. With the Fermi level less than 3.15 eV above the valence-band top its energy is below zero, so it would form until it had pushed the Fermi level back.", "Only the nearest neighbours are listed, so longer bonds may be left out. HSE06 often makes so wide a gap too narrow, by a few tenths of an eV or, in the widest, by over 2 eV, so levels may lie further from one edge or both than is given, and one just inside the true gap may be missed. The edges' error also passes into the formation energies of charged states, and of those with a shallow or localised carrier."]}, "run_times": {"this_property": ["Our DFT code, r²SCAN single point (32 atoms, 24 k-points): 9 s on 16 vCPUs (AMD EPYC).", "Our DFT code, HSE06 single point with band energies (32 atoms, 12 k-points, bands at 1 k-point): 2.8 min on 16 vCPUs (AMD EPYC).", "Our DFT code, r²SCAN single point with band energies (32 atoms, 48 k-points, bands at 4 k-points): 15 s on 16 vCPUs (AMD EPYC).", "Our DFT code, r²SCAN DFPT Γ-point phonons, permittivity and Born charges with their ground state (32 atoms, 24 k-points, further k-points of its own for the field's response): 89 s on 16 vCPUs (AMD EPYC).", "pydefect, finite-size charge corrections, 20 runs: 2 to 4 s each on 4 vCPUs, summing to 57 s.", "Its runs, timed or not, include those on the perfect crystal, and any on an element, but not those behind its hull of competing phases."]}}